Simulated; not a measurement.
{"material": "amorphous Dy₀.₈Si₀.₂O₁.₆ on GaN", "family": "amorphous insulators on GaN and silicon carbide", "design": {"channel": "GaN", "host": "Dy", "guest": "Si", "share": 0.2, "nitrogen": 0}, "what": "one cell of amorphous Dy₀.₈Si₀.₂O₁.₆", "formula": "Dy32O64Si8", "method": "Quenched from the melt with the learned potential PET-MAD, which also gave the vibrations, and relaxed with its cell in r²SCAN (our DFT code). The gap with vibrations is from one snapshot, so its difference from the gap at rest is noisy. A gap is at Γ. It passes over one filled level for every 20 anions, and up to as many empty ones that are spread over fewer than ten atoms. The optical permittivity is from r²SCAN in VASP.", "check_against_measurements": {"summary": "Barriers for holes were compared with 18 photoemission values from three groups, mostly of simple oxides on GaN. A change of insulator within one group's values was 0.63 eV off, against 1.03 eV for predicting no change, but among the metal oxides alone it was hardly better than predicting no change. Barriers for electrons failed the same check (1.6 eV off, no better than no change), and oxynitrides, the interface's own dipole and the other properties are unchecked.", "properties": {"barrier for holes": {"bar": "missed, with an error in a change of 0.63 eV, where 0.5 was allowed and predicting no change gives 1.03", "least_change_taken_as_resolved": "0.65 eV"}}, "failed": {"barrier for electrons": "an error in a change of 1.63 eV, against a bar of 0.50 and 1.60 for predicting no change"}}, "known_limit": "Against 12 measured cases on GaN and SiC, ten of this method's conduction edges were within about 0.8 eV, as often high as low. MgO's was about 3 eV too low, and that of an oxide of Al and Ti 1.5 eV too high. So a change in the barrier for electrons between insulators was no better than predicting none. Where our DFT code holds a lanthanide's 4f shell in the core, it uses pslibrary's PAW files with an added f projector. That projector was set by agreement with VASP, so a repeat in VASP isn't wholly independent.", "caveats": ["The learned potential treated Dy as Y. DFT has Dy with its 4f shell in the core, so the edges leave out any 4f levels.", "By our own rule, a cell is partly crystallised if its cations' strongest Bragg peak is over half a perfect crystal's. Glassy ones have 0.15 to 0.4 of it, and some lie between.", "The hybrid's gaps of these glasses can miss those of real films by about 2 eV either way. Silica's is 9.9 eV against a measured 8.9 (Afanas'ev and Stesmans, 2000), and MgO's barriers on GaN are 2.3 eV for holes and 0.1 for electrons, against a measured 1.2 and 2.8 (Supardan and colleagues, 2019)."], "quench_ps": 13.8, "partly_crystallised": false, "density_g_cm3": 7.331, "optical_permittivity_zz": 3.547, "gap_ev": {"r2scan": 4.332, "hse06": 5.351, "dielectric_dependent_pbe0": 6.38, "dielectric_dependent_pbe0_with_vibrations": 6.143}, "cations": {"Dy": {"anions_around": 6.469, "median_bond_angstrom": 2.301}, "Si": {"anions_around": 4.0, "median_bond_angstrom": 1.632}}, "largest_force_left_ev_angstrom": 0.034, "structure_from_learned_potential": {"lattice_angstrom": [[11.372, 0.0, 0.0], [0.0, 11.372, 0.0], [0.0, 0.0, 11.372]], "sites_fractional": [["O", 0.4542, 0.3174, 0.0576], ["O", 0.4327, 0.4421, 0.4769], ["Dy", 0.2882, 0.7194, 0.7526], ["O", 0.8281, 0.6236, 0.7497], ["Dy", 0.5238, 0.1467, 0.003], ["Si", 0.2065, 0.284, 0.8902], ["O", 0.2799, 0.4471, 0.2378], ["O", 0.4964, 0.8195, 0.8369], ["Si", 0.5061, 0.7043, 0.9238], ["O", 0.5049, 0.7167, 0.0667], ["O", 0.0054, 0.7033, 0.9207], ["Si", 0.3321, 0.5433, 0.5083], ["Dy", 0.8232, 0.6895, 0.4815], ["O", 0.0149, 0.6838, 0.5257], ["O", 0.2765, 0.0326, 0.7692], ["Dy", 0.1243, 0.7851, 0.0574], ["Dy", 0.7957, 0.0253, 0.9382], ["O", 0.2545, 0.1951, 0.9905], ["Dy", 0.2024, 0.9777, 0.5697], ["O", 0.4866, 0.2621, 0.3423], ["Dy", 0.0881, 0.5147, 0.911], ["Si", 0.5277, 0.3952, 0.3731], ["Dy", 0.7943, 0.1377, 0.2138], ["Dy", 0.0775, 0.1358, 0.0658], ["O", 0.8041, 0.8452, 0.8658], ["Dy", 0.5482, 0.0948, 0.4584], ["O", 0.6394, 0.3979, 0.4626], ["O", 0.6653, 0.0521, 0.084], ["Si", 0.8367, 0.4901, 0.7001], ["O", 0.8028, 0.5931, 0.3233], ["O", 0.171, 0.5804, 0.0874], ["Si", 0.8692, 0.8515, 0.2154], ["O", 0.8782, 0.8512, 0.3619], ["Dy", 0.268, 0.9746, 0.2492], ["O", 0.7271, 0.1651, 0.549], ["O", 0.8801, 0.1822, 0.0428], ["Dy", 0.9755, 0.7633, 0.7351], ["Dy", 0.0574, 0.5023, 0.5808], ["O", 0.9534, 0.4235, 0.7487], ["O", 0.2052, 0.2517, 0.7491], ["O", 0.9737, 0.7571, 0.1826], ["Dy", 0.8195, 0.3135, 0.4563], ["Dy", 0.8422, 0.0049, 0.496], ["O", 0.6818, 0.0246, 0.3376], ["Dy", 0.4584, 0.9823, 0.7325], ["O", 0.0189, 0.0675, 0.5795], ["O", 0.9064, 0.1395, 0.3718], ["Dy", 0.4758, 0.4313, 0.9122], ["O", 0.255, 0.1535, 0.507], ["O", 0.0627, 0.2933, 0.91], ["O", 0.7338, 0.5424, 0.0873], ["O", 0.7213, 0.4135, 0.7247], ["Dy", 0.8132, 0.66, 0.9602], ["Dy", 0.011, 0.2034, 0.7187], ["O", 0.1491, 0.9241, 0.3977], ["O", 0.5205, 0.4929, 0.2723], ["O", 0.3458, 0.8521, 0.6191], ["O", 0.7397, 0.8052, 0.1697], ["O", 0.2687, 0.4117, 0.8994], ["Dy", 0.087, 0.1791, 0.415], ["O", 0.1283, 0.6095, 0.7353], ["O", 0.8504, 0.5005, 0.5574], ["O", 0.2418, 0.7754, 0.2187], ["Dy", 0.5753, 0.5045, 0.618], ["Dy", 0.3677, 0.6348, 0.2185], ["O", 0.0073, 0.3132, 0.5335], ["O", 0.8032, 0.3271, 0.2674], ["O", 0.0692, 0.5462, 0.2984], ["O", 0.0695, 0.3729, 0.1512], ["O", 0.8354, 0.8436, 0.6142], ["Dy", 0.4749, 0.7941, 0.4874], ["O", 0.4828, 0.3739, 0.7284], ["Dy", 0.0921, 0.7431, 0.3527], ["Dy", 0.6511, 0.6336, 0.2213], ["O", 0.8353, 0.1742, 0.7983], ["Dy", 0.8912, 0.4772, 0.1932], ["O", 0.4822, 0.1518, 0.633], ["Dy", 0.5674, 0.9277, 0.2146], ["O", 0.5117, 0.7471, 0.3013], ["O", 0.4385, 0.9581, 0.3794], ["O", 0.1461, 0.9659, 0.1048], ["Dy", 0.8327, 0.3258, 0.9291], ["O", 0.1836, 0.1586, 0.2452], ["O", 0.5839, 0.9224, 0.5937], ["Dy", 0.3378, 0.2822, 0.6189], ["O", 0.4265, 0.0627, 0.1542], ["O", 0.3997, 0.6124, 0.6146], ["O", 0.1257, 0.8738, 0.7189], ["O", 0.3956, 0.6187, 0.8881], ["Si", 0.1739, 0.9559, 0.8318], ["O", 0.6239, 0.6384, 0.8705], ["O", 0.6378, 0.6796, 0.5644], ["Dy", 0.3404, 0.2622, 0.1923], ["O", 0.6028, 0.0607, 0.841], ["O", 0.3, 0.6406, 0.4117], ["Dy", 0.6459, 0.2197, 0.7293], ["O", 0.0635, 0.0353, 0.8771], ["O", 0.2339, 0.847, 0.905], ["O", 0.9173, 0.4896, 0.9869], ["Si", 0.1477, 0.4824, 0.1948], ["O", 0.8932, 0.9758, 0.1491], ["O", 0.2351, 0.4507, 0.5519], ["Dy", 0.68, 0.7966, 0.7222], ["O", 0.6392, 0.2927, 0.9171]]}, "structure_after_r2scan": {"lattice_angstrom": [[11.489, -0.082, -0.127], [-0.082, 11.286, 0.264], [-0.127, 0.264, 11.273]], "sites_fractional": [["O", 0.461, 0.3179, 0.0612], ["O", 0.4382, 0.4391, 0.4926], ["Dy", 0.2849, 0.7205, 0.7513], ["O", 0.8264, 0.6226, 0.7423], ["Dy", 0.5188, 0.1489, 0.9972], ["Si", 0.2073, 0.2854, 0.8938], ["O", 0.2781, 0.4424, 0.2443], ["O", 0.5036, 0.8145, 0.835], ["Si", 0.5052, 0.6945, 0.9207], ["O", 0.5137, 0.6992, 0.0644], ["O", 0.007, 0.6978, 0.9081], ["Si", 0.342, 0.5417, 0.5215], ["Dy", 0.8171, 0.6929, 0.4761], ["O", 0.0067, 0.6951, 0.5243], ["O", 0.2806, 0.0407, 0.7575], ["Dy", 0.12, 0.7746, 0.0524], ["Dy", 0.784, 0.0232, 0.9412], ["O", 0.2606, 0.1884, 0.9889], ["Dy", 0.2015, 0.9877, 0.5592], ["O", 0.4876, 0.2637, 0.3528], ["Dy", 0.0828, 0.5091, 0.9065], ["Si", 0.5286, 0.3956, 0.3875], ["Dy", 0.7918, 0.1474, 0.2071], ["Dy", 0.0744, 0.1228, 0.0597], ["O", 0.7905, 0.8437, 0.8703], ["Dy", 0.5558, 0.0934, 0.4614], ["O", 0.6416, 0.3981, 0.4769], ["O", 0.6595, 0.0575, 0.0855], ["Si", 0.8438, 0.4896, 0.6949], ["O", 0.8084, 0.594, 0.3191], ["O", 0.1204, 0.5563, 0.1093], ["Si", 0.8657, 0.8534, 0.2071], ["O", 0.8913, 0.854, 0.3533], ["Dy", 0.2701, 0.9674, 0.2411], ["O", 0.7346, 0.1637, 0.5463], ["O", 0.8826, 0.1837, 0.041], ["Dy", 0.9838, 0.7593, 0.7161], ["Dy", 0.0621, 0.5073, 0.5592], ["O", 0.9591, 0.4245, 0.7494], ["O", 0.1967, 0.2598, 0.7516], ["O", 0.9605, 0.7543, 0.1684], ["Dy", 0.8184, 0.3189, 0.4509], ["Dy", 0.8491, 0.0108, 0.4883], ["O", 0.689, 0.0263, 0.3413], ["Dy", 0.4585, 0.979, 0.7307], ["O", 0.0209, 0.0688, 0.5728], ["O", 0.911, 0.1491, 0.3607], ["Dy", 0.4716, 0.4357, 0.9113], ["O", 0.2471, 0.1692, 0.4969], ["O", 0.0686, 0.2975, 0.9265], ["O", 0.735, 0.5552, 0.0845], ["O", 0.7315, 0.408, 0.7257], ["Dy", 0.8162, 0.6564, 0.9457], ["Dy", 0.0111, 0.1986, 0.7105], ["O", 0.1631, 0.914, 0.3939], ["O", 0.5211, 0.4959, 0.2829], ["O", 0.3443, 0.8548, 0.6166], ["O", 0.7306, 0.8153, 0.1814], ["O", 0.2687, 0.4149, 0.9039], ["Dy", 0.0868, 0.2112, 0.3895], ["O", 0.1272, 0.612, 0.725], ["O", 0.8536, 0.5038, 0.5519], ["O", 0.238, 0.763, 0.2127], ["Dy", 0.5803, 0.506, 0.6323], ["Dy", 0.3729, 0.6333, 0.226], ["O", 0.0029, 0.3187, 0.5301], ["O", 0.7867, 0.3339, 0.2601], ["O", 0.0964, 0.5531, 0.3476], ["O", 0.0528, 0.3622, 0.2423], ["O", 0.8339, 0.8453, 0.6078], ["Dy", 0.4694, 0.792, 0.4862], ["O", 0.4849, 0.3648, 0.7366], ["Dy", 0.0774, 0.7529, 0.3463], ["Dy", 0.6496, 0.6361, 0.2183], ["O", 0.8369, 0.1683, 0.7954], ["Dy", 0.8857, 0.4824, 0.1871], ["O", 0.4846, 0.1516, 0.6285], ["Dy", 0.5696, 0.9345, 0.2221], ["O", 0.5114, 0.7519, 0.2972], ["O", 0.4422, 0.9606, 0.3791], ["O", 0.1364, 0.9511, 0.105], ["Dy", 0.8328, 0.3221, 0.9177], ["O", 0.1869, 0.1495, 0.2315], ["O", 0.5808, 0.924, 0.5942], ["Dy", 0.3361, 0.2768, 0.6241], ["O", 0.4268, 0.0674, 0.1566], ["O", 0.405, 0.6087, 0.6315], ["O", 0.1297, 0.8783, 0.7148], ["O", 0.384, 0.6209, 0.8959], ["Si", 0.1801, 0.9608, 0.8249], ["O", 0.6079, 0.6155, 0.8587], ["O", 0.6356, 0.6822, 0.5575], ["Dy", 0.349, 0.2569, 0.1962], ["O", 0.6012, 0.0587, 0.8413], ["O", 0.3265, 0.6428, 0.419], ["Dy", 0.6471, 0.2178, 0.7265], ["O", 0.0741, 0.0415, 0.8677], ["O", 0.2377, 0.8511, 0.9054], ["O", 0.9127, 0.4823, 0.9857], ["Si", 0.1407, 0.4771, 0.2351], ["O", 0.8884, 0.9787, 0.1352], ["O", 0.2402, 0.4514, 0.5604], ["Dy", 0.6804, 0.7984, 0.7144], ["O", 0.6442, 0.2854, 0.9179]]}, "run_times": ["r²SCAN and HSE06 on the channel's crystal in our DFT code (4 atoms): 11 s on 16 vCPUs (Intel Xeon).", "melt, quench and vibrations of the glass with PET-MAD, 6 runs (104 atoms): 2,718 to 3,386 s each on 4 vCPUs (AMD EPYC).", "r²SCAN relaxation of the glass in our DFT code, 6 runs (104 atoms): 102 to 587 s each on 16 vCPUs (AMD EPYC, Intel Xeon).", "levels of the glass in our DFT code, once with HSE06 and twice with dielectric-dependent PBE0, 6 runs (104 atoms): 257 to 673 s each on 16 vCPUs (AMD EPYC, Intel Xeon).", "melt and quench of the insulator on the channel with PET-MAD, 10 runs (281 atoms): 924 to 1,622 s each on 16 vCPUs (AMD EPYC, Intel Xeon).", "r²SCAN relaxation of the stack in our DFT code, 10 runs (371 atoms): 361 to 943 s each on 16 vCPUs (AMD EPYC, Intel Xeon)."]}